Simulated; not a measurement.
{"formula": "FeRh7", "space_group": "Fm-3m", "property": "relaxed structure and formation energy", "method": {"name": "r²SCAN", "program": "dft", "known_error": "On magnetic metals in our tests, it missed measured formation enthalpies by 0.08 eV per atom and volumes by 2% on average. Its competing phases and elements may have used one too. Put on one zero, their energies agreed within 0.13 meV per atom in nine of ten, but about one magnetic run in fifty ended in another state."}, "notes": ["A learned potential took the relaxation's first steps, and DFT finished it. No distortion of lower symmetry was looked for, except any that an order of spins or orbitals brings, so the crystal may be unstable against one.", "The hull is built from a list of measured and predicted phases of these elements, in the same method. Most of those were relaxed by a learned potential and then loosely by DFT, which in a few left the potential's cell as it was.", "In our tests the cohesive energies of 22 transition metals missed by 0.4 eV per atom on average, and a compound carries its elements' errors in proportion.", "The states at the Fermi level are averaged over about 0.1 eV.", "A label such as Rh1 counts that element's sites, in the structure's order.", "The formation energy is relative to ferromagnetic bcc Fe and fcc Rh.", "Our list of phases has no other structure of this formula, so none was compared.", "r²SCAN puts the magnetic metals Cr, Fe and Co too low in energy beside many of their compounds, so one that has been made can seem unstable, most of all where that element is among its competing phases. In our tests, the formation energies of CoSb, Co₂P, Zr₂Co, HfCo₂, FeGe, FeSi and Cr₃Si lay about 0.1 to 0.2 eV per atom above measured ones, but those of Pt's alloys with Cr or Fe (CrPt₃, FePt, FePt₃ and Fe₃Pt) lay about as far below.", "r²SCAN can give a metal moments that are too large, or that the real one lacks, and can choose the wrong order."], "structure": {"cell": {"a": 7.579}, "sites": [["Fe", "4a", 0, 0, 0], ["Rh", "4b", 0.5, 0.5, 0.5], ["Rh", "24d", 0, 0.25, 0.25]], "relaxed_in": "r²SCAN", "before_relaxation": {"source": "a calculated one from the Alexandria database", "space_group": "Fm-3m", "cell": {"a": 7.652}, "sites": [["Fe", "4a", 0, 0, 0], ["Rh", "4b", 0.5, 0.5, 0.5], ["Rh", "24d", 0, 0.25, 0.25]]}}, "values": {"formation_energy_eV_per_atom": -0.065, "energy_above_hull_meV_per_atom": 0, "cohesive_energy_eV_per_atom": 5.41, "band_gap_eV": 0.0, "states_at_fermi_level_per_eV_per_atom": 0.9, "unenhanced_sommerfeld_coefficient_mJ_per_K2_per_mol_of_atoms": 2.12, "density_g_per_cm3": 11.84, "volume_Å3_per_atom": 13.61, "magnetic_order": "antiferromagnetic", "kind_of_order_is_decided_in_this_method": true, "net_moment_μB_per_formula_unit": 0.0, "dimensions_of_bonding": 3, "is_polar": false, "nearest_neighbours_Å": {"Fe–Rh": 2.68, "Rh–Rh": 2.68}, "neighbours": {"Fe": "12 Rh at 2.68 Å [cuboctahedron]", "Rh1": "12 Rh at 2.68 Å [cuboctahedron]", "Rh2": "2 Fe at 2.68 Å and 10 Rh at 2.68 Å [cuboctahedron]"}, "lowest_mixture_of_other_formulas": [{"formula": "Rh", "share_of_atoms": 0.75}, {"formula": "FeRh", "space_group": "Pm-3m", "share_of_atoms": 0.25, "formation_energy_eV_per_atom": -0.235, "structure_is_from": "the Materials Project"}], "energy_above_that_mixture_meV_per_atom": -6}, "notes_on_the_results": {"notes": ["The relaxed crystal is itself among the listed phases, one from Alexandria."]}, "run_times": {"relaxation_and_ground_state": ["The learned potential PET-OMat, first guess at the structure, which DFT may not use (8 atoms): 11 s on 4 vCPUs (AMD EPYC).", "r²SCAN single point, 10 runs: from 4 s (8 atoms, 432 k-points, light settings) to 40 s (16 atoms, 392 k-points, spin-polarised) on 4 vCPUs, summing to 3.0 min.", "r²SCAN single point (16 atoms, 256 k-points, spin-polarised, light settings): 10 s on 16 vCPUs (AMD EPYC).", "r²SCAN relaxation (8 atoms, 7×7×7 k-mesh, spin-polarised, 5 steps): 15 s on 4 vCPUs (Intel Xeon Platinum 8375C).", "r²SCAN relaxation (16 atoms, 245 k-points, spin-polarised, 5 steps): 15 s on 16 vCPUs (AMD EPYC).", "r²SCAN single point with band energies (16 atoms, 392 k-points, bands at 100 k-points, spin-polarised): 4 s on one H100 GPU.", "Together these used 20 vCPU-minutes and 4 s of an H100."]}}